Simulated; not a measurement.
{"formula": "FeCo2Pt6", "space_group": "Fmmm", "property": "band gap", "method": {"name": "HSE06, without phonons or spin–orbit coupling", "program": "dft", "known_error": "In our tests HSE06 closed several narrow gaps, of up to 0.3 eV, and an optical one of 0.75 eV. A zero can also be false where the real crystal has a lower symmetry."}, "notes": ["The remaining notes are on the crystal's structure and ground state.", "r²SCAN can give a metal moments that are too large, or that the real one lacks, and can choose the wrong order."], "values": {"band_gap_eV": 0.0}, "structure": {"cell": {"a": 3.854, "b": 11.452, "c": 11.562}, "sites": [["Fe", "4a", 0, 0, 0], ["Co", "8i", 0, 0, 0.334], ["Pt", "8h", 0, 0.3421, 0], ["Pt", "16m", 0, 0.1577, 0.167]], "relaxed_in": "r²SCAN", "starting_structure": "a guess, made by putting other elements into another crystal's structure, and relaxing or resizing it with learned potentials"}, "ground_state": {"method": "r²SCAN", "program": "dft", "energy_above_hull_meV_per_atom": 0, "band_gap_eV": 0.0, "band_gap_with_spin_orbit_eV": 0.0, "magnetic_order": "ferromagnetic"}, "notes_on_the_results": {"notes": ["Neither spin has a gap at the Fermi level in HSE06."]}, "run_times": {"this_property": ["HSE06 single point with band energies (9 atoms, 192 k-points, bands at 6 k-points, spin-polarised): 1.7 min on 16 vCPUs (AMD EPYC).", "HSE06 single point (9 atoms, 192 k-points, spin-polarised): 62 s on 16 vCPUs (AMD EPYC).", "Together these used 43 vCPU-minutes."]}}